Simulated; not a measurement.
{"material": "amorphous Be₀.₆La₀.₄O₁.₂ on 4H-SiC", "family": "amorphous insulators on GaN and silicon carbide", "design": {"channel": "4H-SiC", "host": "Be", "guest": "La", "share": 0.4, "nitrogen": 0}, "what": "one cell of amorphous Be₀.₆La₀.₄O₁.₂", "formula": "Be33La22O66", "method": "Quenched from the melt with the learned potential PET-MAD, which also gave the vibrations, and relaxed with its cell in r²SCAN (our DFT code). The gap with vibrations is from one snapshot, so its difference from the gap at rest is noisy. A gap is at Γ. It passes over one filled level for every 20 anions, and up to as many empty ones that are spread over fewer than ten atoms. The optical permittivity is from r²SCAN in VASP.", "check_against_measurements": {"summary": "Barriers for holes were compared with 18 photoemission values from three groups, mostly of simple oxides on GaN. A change of insulator within one group's values was 0.63 eV off, against 1.03 eV for predicting no change, but among the metal oxides alone it was hardly better than predicting no change. Barriers for electrons failed the same check (1.6 eV off, no better than no change), and oxynitrides, the interface's own dipole and the other properties are unchecked.", "properties": {"barrier for holes": {"bar": "missed, with an error in a change of 0.63 eV, where 0.5 was allowed and predicting no change gives 1.03", "least_change_taken_as_resolved": "0.65 eV"}}, "failed": {"barrier for electrons": "an error in a change of 1.63 eV, against a bar of 0.50 and 1.60 for predicting no change"}}, "known_limit": "Against 12 measured cases on GaN and SiC, ten of this method's conduction edges were within about 0.8 eV, as often high as low. MgO's was about 3 eV too low, and that of an oxide of Al and Ti 1.5 eV too high. So a change in the barrier for electrons between insulators was no better than predicting none.", "caveats": ["By our own rule, a cell is partly crystallised if its cations' strongest Bragg peak is over half a perfect crystal's. Glassy ones have 0.15 to 0.4 of it, and some lie between.", "The hybrid's gaps of these glasses can miss those of real films by about 2 eV either way. Silica's is 9.9 eV against a measured 8.9 (Afanas'ev and Stesmans, 2000), and MgO's barriers on GaN are 2.3 eV for holes and 0.1 for electrons, against a measured 1.2 and 2.8 (Supardan and colleagues, 2019)."], "quench_ps": 14.1, "partly_crystallised": false, "density_g_cm3": 4.892, "optical_permittivity_zz": 3.6, "gap_ev": {"r2scan": 4.346, "hse06": 5.416, "dielectric_dependent_pbe0": 6.414, "dielectric_dependent_pbe0_with_vibrations": 5.971}, "cations": {"Be": {"anions_around": 3.515, "median_bond_angstrom": 1.604}, "La": {"anions_around": 7.5, "median_bond_angstrom": 2.521}}, "largest_force_left_ev_angstrom": 0.036, "structure_from_learned_potential": {"lattice_angstrom": [[11.445, 0.0, 0.0], [0.0, 11.445, 0.0], [0.0, 0.0, 11.445]], "sites_fractional": [["La", 0.8646, 0.4418, 0.6133], ["Be", 0.319, 0.7973, 0.0049], ["La", 0.6825, 0.7728, 0.5558], ["Be", 0.2972, 0.5528, 0.8067], ["La", 0.56, 0.5807, 0.7785], ["O", 0.9962, 0.5908, 0.6357], ["O", 0.9765, 0.8736, 0.3405], ["O", 0.3935, 0.8995, 0.9672], ["La", 0.8496, 0.937, 0.7721], ["Be", 0.9995, 0.4578, 0.9687], ["O", 0.8905, 0.5207, 0.9121], ["Be", 0.0524, 0.1566, 0.3098], ["O", 0.9611, 0.0762, 0.2407], ["O", 0.1249, 0.9264, 0.1699], ["La", 0.5556, 0.8847, 0.8463], ["Be", 0.6515, 0.9717, 0.3659], ["O", 0.4791, 0.0804, 0.8012], ["Be", 0.7942, 0.4319, 0.8842], ["O", 0.8803, 0.8537, 0.5808], ["Be", 0.3793, 0.4287, 0.2959], ["O", 0.8036, 0.0995, 0.0857], ["O", 0.1491, 0.8797, 0.5437], ["O", 0.8208, 0.3181, 0.8227], ["La", 0.8649, 0.8894, 0.1603], ["O", 0.1686, 0.5826, 0.7842], ["O", 0.9837, 0.2168, 0.4195], ["La", 0.3135, 0.4114, 0.0431], ["O", 0.7086, 0.026, 0.8822], ["La", 0.0168, 0.1532, 0.0523], ["O", 0.1849, 0.4613, 0.5798], ["O", 0.7145, 0.7742, 0.7625], ["La", 0.7295, 0.634, 0.0409], ["Be", 0.9466, 0.2677, 0.8289], ["O", 0.3707, 0.294, 0.6223], ["O", 0.1335, 0.0477, 0.3687], ["O", 0.2256, 0.6479, 0.4417], ["O", 0.0256, 0.2928, 0.713], ["O", 0.6318, 0.6349, 0.2342], ["Be", 0.748, 0.2057, 0.5992], ["La", 0.5926, 0.1974, 0.2303], ["O", 0.7725, 0.2868, 0.495], ["La", 0.6341, 0.2119, 0.8569], ["La", 0.3669, 0.1, 0.973], ["Be", 0.786, 0.3888, 0.1916], ["Be", 0.2611, 0.5301, 0.4908], ["La", 0.0121, 0.7259, 0.4751], ["Be", 0.0589, 0.9655, 0.2846], ["Be", 0.2541, 0.943, 0.2139], ["La", 0.8754, 0.0205, 0.4627], ["O", 0.5666, 0.0697, 0.0639], ["O", 0.6802, 0.521, 0.6294], ["La", 0.1108, 0.4047, 0.3362], ["O", 0.2731, 0.498, 0.225], ["Be", 0.5737, 0.4106, 0.0212], ["O", 0.6653, 0.4593, 0.9169], ["O", 0.0226, 0.6001, 0.2795], ["Be", 0.9829, 0.1531, 0.6926], ["Be", 0.7195, 0.7087, 0.3132], ["O", 0.3865, 0.4978, 0.7149], ["O", 0.3938, 0.3091, 0.215], ["O", 0.9177, 0.7039, 0.0821], ["O", 0.0704, 0.5352, 0.052], ["Be", 0.4494, 0.6307, 0.0146], ["Be", 0.5441, 0.6084, 0.3419], ["O", 0.6585, 0.3935, 0.1439], ["Be", 0.6964, 0.0217, 0.0253], ["Be", 0.9698, 0.5857, 0.1448], ["O", 0.816, 0.6499, 0.385], ["O", 0.4907, 0.3078, 0.976], ["O", 0.6947, 0.8745, 0.0565], ["O", 0.6965, 0.8395, 0.319], ["La", 0.5367, 0.382, 0.5226], ["O", 0.1212, 0.2387, 0.2197], ["La", 0.0397, 0.7006, 0.8977], ["O", 0.3798, 0.7184, 0.0983], ["Be", 0.085, 0.1872, 0.5103], ["Be", 0.8286, 0.1329, 0.2218], ["O", 0.3218, 0.0168, 0.499], ["La", 0.3576, 0.8037, 0.4908], ["La", 0.5094, 0.8803, 0.1722], ["O", 0.9786, 0.1197, 0.8351], ["O", 0.9155, 0.437, 0.405], ["Be", 0.1184, 0.5425, 0.666], ["O", 0.5093, 0.2197, 0.4213], ["Be", 0.1211, 0.9154, 0.0304], ["Be", 0.1219, 0.3248, 0.8106], ["O", 0.5007, 0.5162, 0.0802], ["Be", 0.0962, 0.9515, 0.6444], ["O", 0.3061, 0.8465, 0.2922], ["Be", 0.0626, 0.0007, 0.8705], ["O", 0.5216, 0.684, 0.4446], ["O", 0.2519, 0.3388, 0.8301], ["O", 0.1843, 0.7916, 0.0013], ["O", 0.8216, 0.274, 0.2546], ["Be", 0.2696, 0.3441, 0.5395], ["O", 0.1922, 0.2542, 0.4745], ["O", 0.3592, 0.5767, 0.9211], ["Be", 0.8889, 0.5473, 0.3212], ["O", 0.0353, 0.3315, 0.9273], ["O", 0.5113, 0.4799, 0.3175], ["O", 0.069, 0.0835, 0.6024], ["O", 0.8563, 0.5027, 0.1828], ["La", 0.2062, 0.6871, 0.2105], ["O", 0.8476, 0.1256, 0.6485], ["O", 0.5235, 0.0046, 0.3239], ["O", 0.1644, 0.0376, 0.9596], ["Be", 0.8661, 0.3018, 0.3928], ["O", 0.5572, 0.6933, 0.9453], ["O", 0.6276, 0.2276, 0.6547], ["Be", 0.5736, 0.4974, 0.196], ["O", 0.3297, 0.4261, 0.4318], ["La", 0.4972, 0.0735, 0.588], ["O", 0.4986, 0.8498, 0.6437], ["Be", 0.1911, 0.9937, 0.4812], ["O", 0.064, 0.9103, 0.7659], ["La", 0.3255, 0.1584, 0.3359], ["Be", 0.3368, 0.3687, 0.727], ["O", 0.7436, 0.0633, 0.3044], ["O", 0.3322, 0.0388, 0.1675], ["O", 0.6729, 0.9782, 0.5088], ["O", 0.9855, 0.9234, 0.9742]]}, "structure_after_r2scan": {"lattice_angstrom": [[11.454, 0.29, -0.046], [0.29, 11.452, 0.148], [-0.046, 0.148, 11.419]], "sites_fractional": [["La", 0.8636, 0.4432, 0.6115], ["Be", 0.3167, 0.8016, 0.0015], ["La", 0.6948, 0.7618, 0.5637], ["Be", 0.2954, 0.5503, 0.8055], ["La", 0.5439, 0.5905, 0.7721], ["O", 0.9917, 0.5879, 0.6351], ["O", 0.9775, 0.8746, 0.344], ["O", 0.3883, 0.9015, 0.9569], ["La", 0.8545, 0.9405, 0.7749], ["Be", 0.9988, 0.4544, 0.9678], ["O", 0.886, 0.5176, 0.9142], ["Be", 0.0516, 0.1546, 0.309], ["O", 0.959, 0.0752, 0.2442], ["O", 0.1232, 0.921, 0.1725], ["La", 0.5623, 0.8853, 0.8499], ["Be", 0.6456, 0.9739, 0.3674], ["O", 0.4809, 0.084, 0.7964], ["Be", 0.7913, 0.4331, 0.8821], ["O", 0.8838, 0.8537, 0.5805], ["Be", 0.3779, 0.4302, 0.2949], ["O", 0.7921, 0.1011, 0.0914], ["O", 0.1541, 0.8771, 0.5475], ["O", 0.8204, 0.3194, 0.8215], ["La", 0.8637, 0.8864, 0.1622], ["O", 0.1642, 0.5699, 0.7845], ["O", 0.9861, 0.2139, 0.4197], ["La", 0.3192, 0.4157, 0.0418], ["O", 0.7112, 0.0293, 0.8847], ["La", 0.0069, 0.1521, 0.0532], ["O", 0.1831, 0.4575, 0.5769], ["O", 0.7365, 0.7817, 0.7758], ["La", 0.7317, 0.6359, 0.0326], ["Be", 0.9482, 0.2692, 0.8269], ["O", 0.3719, 0.2867, 0.6207], ["O", 0.1394, 0.0421, 0.3648], ["O", 0.2314, 0.6511, 0.4459], ["O", 0.0275, 0.2928, 0.7114], ["O", 0.6295, 0.6387, 0.23], ["Be", 0.7493, 0.2154, 0.5997], ["La", 0.5904, 0.2043, 0.2169], ["O", 0.7725, 0.295, 0.4934], ["La", 0.6346, 0.2159, 0.8582], ["La", 0.3571, 0.1, 0.9617], ["Be", 0.7901, 0.3935, 0.1934], ["Be", 0.2573, 0.527, 0.4895], ["La", 0.0185, 0.7254, 0.4782], ["Be", 0.0566, 0.9652, 0.2859], ["Be", 0.2501, 0.9442, 0.2176], ["La", 0.8716, 0.0235, 0.4655], ["O", 0.5595, 0.0694, 0.0591], ["O", 0.6782, 0.5318, 0.6277], ["La", 0.1105, 0.4013, 0.3262], ["O", 0.2723, 0.5015, 0.2217], ["Be", 0.5792, 0.4176, 0.0202], ["O", 0.663, 0.4625, 0.9145], ["O", 0.0238, 0.6028, 0.2795], ["Be", 0.9852, 0.1541, 0.6915], ["Be", 0.7118, 0.7114, 0.3143], ["O", 0.3836, 0.4833, 0.7218], ["O", 0.3914, 0.3092, 0.2172], ["O", 0.9192, 0.7042, 0.0778], ["O", 0.0702, 0.5267, 0.0515], ["Be", 0.4468, 0.6363, 0.0123], ["Be", 0.5435, 0.6115, 0.3358], ["O", 0.6637, 0.4031, 0.1435], ["Be", 0.6905, 0.021, 0.0261], ["Be", 0.9727, 0.5844, 0.1438], ["O", 0.8135, 0.6519, 0.3871], ["O", 0.5007, 0.311, 0.9864], ["O", 0.6929, 0.8733, 0.0553], ["O", 0.6909, 0.8441, 0.314], ["La", 0.5372, 0.3889, 0.5191], ["O", 0.1139, 0.2355, 0.2149], ["La", 0.0433, 0.6989, 0.8993], ["O", 0.3798, 0.7236, 0.099], ["Be", 0.0897, 0.186, 0.5097], ["Be", 0.8255, 0.1337, 0.2264], ["O", 0.3269, 0.0089, 0.5052], ["La", 0.3648, 0.796, 0.5017], ["La", 0.5064, 0.8825, 0.1738], ["O", 0.9794, 0.1222, 0.8334], ["O", 0.9193, 0.4364, 0.4038], ["Be", 0.1141, 0.5331, 0.6663], ["O", 0.5137, 0.2276, 0.4204], ["Be", 0.1167, 0.9144, 0.0323], ["Be", 0.1242, 0.3153, 0.8123], ["O", 0.4974, 0.5195, 0.0775], ["Be", 0.1029, 0.9507, 0.6476], ["O", 0.3115, 0.8485, 0.2984], ["Be", 0.062, 0.0032, 0.8711], ["O", 0.5299, 0.6882, 0.4374], ["O", 0.2559, 0.3169, 0.8329], ["O", 0.1821, 0.7916, 0.0006], ["O", 0.8251, 0.2747, 0.2547], ["Be", 0.2707, 0.3391, 0.535], ["O", 0.1959, 0.2504, 0.4708], ["O", 0.3543, 0.5887, 0.9164], ["Be", 0.8908, 0.5515, 0.3224], ["O", 0.0364, 0.328, 0.9252], ["O", 0.5076, 0.4856, 0.3133], ["O", 0.0735, 0.0836, 0.6043], ["O", 0.8605, 0.5053, 0.1853], ["La", 0.21, 0.6947, 0.2165], ["O", 0.8493, 0.1296, 0.6471], ["O", 0.5193, 0.0172, 0.3175], ["O", 0.1592, 0.0364, 0.9629], ["Be", 0.8693, 0.3041, 0.3922], ["O", 0.5532, 0.6964, 0.9437], ["O", 0.6282, 0.2373, 0.6543], ["Be", 0.5735, 0.5044, 0.1927], ["O", 0.3287, 0.4249, 0.4301], ["La", 0.4943, 0.0926, 0.5868], ["O", 0.5031, 0.7813, 0.6713], ["Be", 0.197, 0.9869, 0.4802], ["O", 0.0698, 0.9103, 0.77], ["La", 0.3314, 0.1474, 0.3314], ["Be", 0.3361, 0.3557, 0.7287], ["O", 0.7401, 0.067, 0.3114], ["O", 0.3243, 0.0368, 0.1616], ["O", 0.6596, 0.9697, 0.5134], ["O", 0.9821, 0.9286, 0.9773]]}, "run_times": ["r²SCAN and HSE06 on the channel's crystal in our DFT code (8 atoms): 8 s on 16 vCPUs (Intel Xeon).", "melt, quench and vibrations of the glass with PET-MAD, 6 runs (121 atoms): 1,888 to 3,531 s each on 4 vCPUs (AMD EPYC, Intel Xeon).", "r²SCAN relaxation of the glass in our DFT code, 6 runs (121 atoms): 125 to 384 s each on 16 vCPUs (AMD EPYC, Intel Xeon).", "levels of the glass in our DFT code, once with HSE06 and twice with dielectric-dependent PBE0, 6 runs (121 atoms): 211 to 753 s each on 16 vCPUs (AMD EPYC, Intel Xeon).", "melt and quench of the insulator on the channel with PET-MAD, 10 runs (290 atoms): 890 to 1,743 s each on 16 vCPUs (AMD EPYC, Intel Xeon).", "r²SCAN relaxation of the stack in our DFT code, 10 runs (386 atoms): 164 to 440 s each on 16 vCPUs (AMD EPYC, Intel Xeon)."]}